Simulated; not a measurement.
{"series": "A metal's adatom takes a ligand from the terrace and desorbs (the metal and its face: Al on RuAl(110); the element that it takes: F; its other ligands, which are O atoms: 0; the atoms of that element on the cell's terrace: 4)", "what_changes": "the atoms of that element that it already has", "about": "These values are gathered from the members' own records, and the series may have further members that aren't given here. A pair of members is compared in the methods that have both. The methods disagree on it if two put it in opposite orders, each by more than any stated margin, and it's otherwise too close to tell if one is within that margin. Signs are counted likewise. A percentage is null where the mean size is within the margin. Agreement between methods doesn't show that they're right.", "quantities": [{"quantity": "the barrier to the ligand's uptake, from the lowest earlier minimum, in eV", "methods_and_checks": ["Plane-wave PAW DFT on slabs in the DFT code, with no zero-point terms. A learned potential proposed the structures, r²SCAN+rVV10 converged them, and any other method is a single point on those. This sort of step hasn't been checked against measurements. In a related check of 14 measured bonds of H, O, Cl and I atoms to metals, r²SCAN+rVV10 overbound by a mean 12% (28% in the four with a halogen), where RPBE erred by 5%. RPBE has no dispersion term, so can put a state that dispersion binds, as it does a large adsorbed molecule, far too high. The methods' agreement is therefore also counted without it. Each member's path starts from just one arrangement. So a difference of several tenths of an eV, or as much as a barrier itself, may only reflect the side from which the ligand comes, or a missed path."], "members": [{"member": "1", "note": "Its own record lists a doubt. It counts from a form of the surface 0.12 eV below the prepared one.", "r²SCAN+rVV10": 0.1, "rev-vdW-DF2": 0.1, "RPBE": 0.04}, {"member": "2", "note": "Its own record lists a doubt. Its path ends 0.40 eV above the lowest adsorbed product found. ", "r²SCAN+rVV10": 0.48, "rev-vdW-DF2": 0.32, "RPBE": 0.31}], "agreement": {"margin": 0.03, "all methods but RPBE": {"on_each_member's_sign": {"agree": 2, "disagree": 0}, "on_each_pair's_order": {"agree": 1, "disagree": 0}}, "all methods": {"on_each_member's_sign": {"agree": 2, "disagree": 0}, "on_each_pair's_order": {"agree": 1, "disagree": 0}}, "rev-vdW-DF2 against r²SCAN+rVV10": {"on_each_member's_sign": {"agree": 2, "disagree": 0}, "on_each_pair's_order": {"agree": 1, "disagree": 0}, "mean_difference": -0.08, "mean_absolute_difference_as_percent_of_the_mean_size": 27.6, "mean_absolute_difference_in_changes_between_members_as_percent_of_their_mean_size": 42.1}, "RPBE against r²SCAN+rVV10": {"on_each_member's_sign": {"agree": 2, "disagree": 0}, "on_each_pair's_order": {"agree": 1, "disagree": 0}, "mean_difference": -0.115, "mean_absolute_difference_as_percent_of_the_mean_size": 39.7, "mean_absolute_difference_in_changes_between_members_as_percent_of_their_mean_size": 28.9}}}, {"quantity": "the reaction energy of the ligand's uptake, to the lowest adsorbed product found, in eV", "methods_and_checks": ["Plane-wave PAW DFT on slabs in the DFT code, with no zero-point terms. A learned potential proposed the structures, r²SCAN+rVV10 converged them, and any other method is a single point on those. This sort of step hasn't been checked against measurements. In a related check of 14 measured bonds of H, O, Cl and I atoms to metals, r²SCAN+rVV10 overbound by a mean 12% (28% in the four with a halogen), where RPBE erred by 5%. RPBE has no dispersion term, so can put a state that dispersion binds, as it does a large adsorbed molecule, far too high. The methods' agreement is therefore also counted without it."], "members": [{"member": "1", "note": "Its own record lists a doubt. It counts from a form of the surface 0.12 eV below the prepared one.", "r²SCAN+rVV10": -0.39, "rev-vdW-DF2": -0.4, "RPBE": -0.5}, {"member": "2", "note": "Its own record lists a doubt.", "r²SCAN+rVV10": -0.49, "rev-vdW-DF2": -0.52, "RPBE": -0.76}], "agreement": {"margin": 0.03, "all methods but RPBE": {"on_each_member's_sign": {"agree": 2, "disagree": 0}, "on_each_pair's_order": {"agree": 1, "disagree": 0}}, "all methods": {"on_each_member's_sign": {"agree": 2, "disagree": 0}, "on_each_pair's_order": {"agree": 1, "disagree": 0}}, "rev-vdW-DF2 against r²SCAN+rVV10": {"on_each_member's_sign": {"agree": 2, "disagree": 0}, "on_each_pair's_order": {"agree": 1, "disagree": 0}, "mean_difference": -0.02, "mean_absolute_difference_as_percent_of_the_mean_size": 4.5, "mean_absolute_difference_in_changes_between_members_as_percent_of_their_mean_size": 20.0}, "RPBE against r²SCAN+rVV10": {"on_each_member's_sign": {"agree": 2, "disagree": 0}, "on_each_pair's_order": {"agree": 1, "disagree": 0}, "mean_difference": -0.19, "mean_absolute_difference_as_percent_of_the_mean_size": 43.2, "mean_absolute_difference_in_changes_between_members_as_percent_of_their_mean_size": 160.0}}}, {"quantity": "the desorption energy of the lowest adsorbed product found, in eV", "methods_and_checks": ["Plane-wave PAW DFT on slabs in the DFT code, with no zero-point terms. A learned potential proposed the structures, r²SCAN+rVV10 converged them, and any other method is a single point on those. This sort of step hasn't been checked against measurements. In a related check of 14 measured bonds of H, O, Cl and I atoms to metals, r²SCAN+rVV10 overbound by a mean 12% (28% in the four with a halogen), where RPBE erred by 5%. RPBE has no dispersion term, so can put a state that dispersion binds, as it does a large adsorbed molecule, far too high. The methods' agreement is therefore also counted without it."], "members": [{"member": "1", "note": "Its own record lists a doubt.", "r²SCAN+rVV10": 3.55, "rev-vdW-DF2": 3.26, "RPBE": 2.74}, {"member": "2", "note": "Its own record lists a doubt.", "r²SCAN+rVV10": 2.19, "rev-vdW-DF2": 1.82, "RPBE": 1.12}], "agreement": {"margin": 0.03, "all methods but RPBE": {"on_each_member's_sign": {"agree": 2, "disagree": 0}, "on_each_pair's_order": {"agree": 1, "disagree": 0}}, "all methods": {"on_each_member's_sign": {"agree": 2, "disagree": 0}, "on_each_pair's_order": {"agree": 1, "disagree": 0}}, "rev-vdW-DF2 against r²SCAN+rVV10": {"on_each_member's_sign": {"agree": 2, "disagree": 0}, "on_each_pair's_order": {"agree": 1, "disagree": 0}, "mean_difference": -0.33, "mean_absolute_difference_as_percent_of_the_mean_size": 11.5, "mean_absolute_difference_in_changes_between_members_as_percent_of_their_mean_size": 5.9}, "RPBE against r²SCAN+rVV10": {"on_each_member's_sign": {"agree": 2, "disagree": 0}, "on_each_pair's_order": {"agree": 1, "disagree": 0}, "mean_difference": -0.94, "mean_absolute_difference_as_percent_of_the_mean_size": 32.8, "mean_absolute_difference_in_changes_between_members_as_percent_of_their_mean_size": 19.1}}}, {"quantity": "the reaction energy, to the product in the gas, in eV", "methods_and_checks": ["Plane-wave PAW DFT on slabs in the DFT code, with no zero-point terms. A learned potential proposed the structures, r²SCAN+rVV10 converged them, and any other method is a single point on those. This sort of step hasn't been checked against measurements. In a related check of 14 measured bonds of H, O, Cl and I atoms to metals, r²SCAN+rVV10 overbound by a mean 12% (28% in the four with a halogen), where RPBE erred by 5%. RPBE has no dispersion term, so can put a state that dispersion binds, as it does a large adsorbed molecule, far too high. The methods' agreement is therefore also counted without it."], "members": [{"member": "1", "note": "Its own record lists a doubt. It counts from a form of the surface 0.12 eV below the prepared one.", "r²SCAN+rVV10": 3.16, "rev-vdW-DF2": 2.86, "RPBE": 2.24}, {"member": "2", "note": "Its own record lists a doubt.", "r²SCAN+rVV10": 1.7, "rev-vdW-DF2": 1.3, "RPBE": 0.36}], "agreement": {"margin": 0.03, "all methods but RPBE": {"on_each_member's_sign": {"agree": 2, "disagree": 0}, "on_each_pair's_order": {"agree": 1, "disagree": 0}}, "all methods": {"on_each_member's_sign": {"agree": 2, "disagree": 0}, "on_each_pair's_order": {"agree": 1, "disagree": 0}}, "rev-vdW-DF2 against r²SCAN+rVV10": {"on_each_member's_sign": {"agree": 2, "disagree": 0}, "on_each_pair's_order": {"agree": 1, "disagree": 0}, "mean_difference": -0.35, "mean_absolute_difference_as_percent_of_the_mean_size": 14.4, "mean_absolute_difference_in_changes_between_members_as_percent_of_their_mean_size": 6.8}, "RPBE against r²SCAN+rVV10": {"on_each_member's_sign": {"agree": 2, "disagree": 0}, "on_each_pair's_order": {"agree": 1, "disagree": 0}, "mean_difference": -1.13, "mean_absolute_difference_as_percent_of_the_mean_size": 46.5, "mean_absolute_difference_in_changes_between_members_as_percent_of_their_mean_size": 28.8}}}]}